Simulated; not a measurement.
{"formula": "RbK2SeF", "space_group": "P4/mmm", "property": "effective masses", "method": {"name": "r²SCAN+rVV10 without spin–orbit coupling or phonons, as the bare bands' conductivity masses, averaged over each edge's carriers at 300 K", "program": "The DFT code and BoltzTraP2 26.3.1", "known_error": "In our tests against HSE06 with spin–orbit coupling, r²SCAN's mean masses were 8% off for the electrons of 12 semiconductors and 13% off for the holes of nine, which were mostly too light."}, "notes": ["A carrier's mass is the harmonic mean over directions.", "The distance to the next band is the least at one k-point, among the states within 0.1 eV of the edge.", "Spin–orbit coupling splits a degenerate valence top, and can make the holes' density-of-states mass lighter.", "The remaining notes are on the crystal's structure and ground state.", "The gap in r²SCAN+rVV10 is typically 20 to 30% too narrow, by our tests."], "structure": {"cell": {"a": 5.105, "c": 5.257}, "sites": [["Rb", "1a", 0, 0, 0], ["K", "2e", 0, 0.5, 0.5], ["Se", "1c", 0.5, 0.5, 0], ["F", "1b", 0, 0, 0.5]], "relaxed_in": "r²SCAN+rVV10", "starting_structure": "a calculated one from the Alexandria database"}, "values": {"electron_mass_mₑ": 0.32, "electron_masses_by_direction_mₑ": {"in the ab plane": 0.35, "along c": 0.27}, "electron_density_of_states_mass_mₑ": 0.31, "effective_density_of_conduction_states_at_300_K_per_cm3": 4.4e+18, "conduction_bottom_at": "Γ", "distance_to_the_next_conduction_band_eV": 1.08, "hole_mass_mₑ": 1.5, "hole_masses_by_direction_mₑ": {"in the ab plane": 1.1, "along c": 6.4}, "hole_density_of_states_mass_mₑ": 2.8, "effective_density_of_valence_states_at_300_K_per_cm3": 1.2e+20, "valence_top_at": "Γ", "distance_to_the_next_valence_band_eV": 0.0}, "ground_state": {"method": "r²SCAN+rVV10", "program": "dft", "energy_above_hull_meV_per_atom": 15, "magnetic_order": "none"}, "notes_on_the_results": {"notes": ["Two bands meet at the valence top, to within 5 meV."]}, "run_times": {"this_property": ["r²SCAN+rVV10 single point with band energies, 4 runs (5 atoms, 5×5×5 k-mesh): from 7 s (bands at 48 k-points) to 9 s (bands at 62 k-points) on 4 vCPUs (Intel Xeon), summing to 34 s.", "r²SCAN+rVV10 single point with band energies, 2 runs (5 atoms, 5×5×5 k-mesh, bands at 320 k-points): 8 to 13 s each on 16 vCPUs (Intel Xeon).", "BoltzTraP2, band interpolation and Boltzmann transport (5 atoms, 4 bands, 338 irreducible k-points): 12 s on 4 vCPUs (Intel Xeon).", "Together these used 8.7 vCPU-minutes."]}}